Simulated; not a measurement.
{"formula": "Rb6NiSi2O8", "space_group": "P-1", "property": "electric field gradients and quadrupole couplings", "method": {"name": "r²SCAN+U (U = 2.4 eV on Ni)", "program": "our DFT code", "known_error": "In our tests on 74 crystals, none a known magnet or with a U, 83 quadrupole couplings lay typically 10% from the measured ones, but small ones can be far off, and in four salts with nearly degenerate d orbitals Fe's Mössbauer splittings were mostly 1.6 to 3 times too large."}, "notes": ["The gradients are for atoms at rest. Vzz is the tensor's principal value of largest size. A coupling is the size of eQVzz/h, for the isotope's tabulated quadrupole moment Q (Stone, IAEA, INDC(NDS)-0833, 2021). A site's number counts its element's sites in the structure's order.", "The gradient at Ni is less sure than the known error says. In our repeats of gradients over 0.3 × 10²¹ V/m² that passed our other checks, our DFT code's and VASP's sizes differed by over a quarter at 17 of 48 sites of Ni and 12 of 44 of Ir, against 4% of all others.", "The remaining notes are on the crystal's structure and ground state.", "In a compound of low-spin Fe, Co or Ni without moments, the gap in r²SCAN+U can be too wide as well as too narrow."], "caution": "Some of these results are doubtful; see the notes after them.", "structure": {"cell": {"a": 6.456, "b": 6.888, "c": 7.704, "alpha": 85.24, "beta": 87.42, "gamma": 69.64}, "sites": [["Rb", "2i", 0.2008, 0.1983, 0.5222], ["Rb", "2i", 0.2739, 0.302, 0.0441], ["Rb", "2i", 0.3434, 0.667, 0.3349], ["Ni", "1a", 0, 0, 0], ["Si", "2i", 0.216, 0.7511, 0.7732], ["O", "2i", 0.0114, 0.0371, 0.2407], ["O", "2i", 0.1709, 0.5505, 0.71], ["O", "2i", 0.237, 0.7428, 0.9891], ["O", "2i", 0.4273, 0.7853, 0.6715]], "relaxed_in": "r²SCAN+U (U = 2.4 eV on Ni)", "starting_structure": "a guess, made by putting other elements into another crystal's structure, and relaxing or resizing it with learned potentials"}, "values": {"sites": {"Rb1": {"Vzz_1e21_V_per_m2": -3.23, "asymmetry": 0.17, "Vzz_axis": "at 62° to its shortest bond (to O)", "isotope": "87Rb", "quadrupole_coupling_size_MHz": 10.4, "highest_NQR_line_MHz": 5.24}, "Rb2": {"Vzz_1e21_V_per_m2": 7.37, "asymmetry": 0.24, "Vzz_axis": "at 79° to its shortest bond (to O)", "isotope": "87Rb", "quadrupole_coupling_size_MHz": 23.8, "highest_NQR_line_MHz": 12.0}, "Rb3": {"Vzz_1e21_V_per_m2": 11.0, "asymmetry": 0.42, "Vzz_axis": "at 89° to its shortest bond (to O)", "isotope": "87Rb", "quadrupole_coupling_size_MHz": 35.3, "highest_NQR_line_MHz": 18.2}, "Ni": {"Vzz_1e21_V_per_m2": -22.9, "asymmetry": 0.05, "isotope": "61Ni", "quadrupole_coupling_size_MHz": 89.7, "highest_NQR_line_MHz": 44.9}, "Si": {"Vzz_1e21_V_per_m2": 2.99, "asymmetry": 0.27}, "O1": {"Vzz_1e21_V_per_m2": 5.81, "asymmetry": 0.93, "isotope": "17O", "quadrupole_coupling_size_MHz": 3.59, "highest_NQR_line_MHz": 0.962}, "O2": {"Vzz_1e21_V_per_m2": 3.5, "asymmetry": 0.44, "isotope": "17O", "quadrupole_coupling_size_MHz": 2.17, "highest_NQR_line_MHz": 0.628}, "O3": {"Vzz_1e21_V_per_m2": 5.71, "asymmetry": 0.84, "isotope": "17O", "quadrupole_coupling_size_MHz": 3.53, "highest_NQR_line_MHz": 0.96}, "O4": {"Vzz_1e21_V_per_m2": 3.77, "asymmetry": 0.41, "isotope": "17O", "quadrupole_coupling_size_MHz": 2.33, "highest_NQR_line_MHz": 0.679}}}, "ground_state": {"method": "r²SCAN+U", "program": "our DFT code", "energy_above_hull_meV_per_atom": 23, "magnetic_order": "none"}, "notes_on_the_results": {"notes": ["Where the asymmetry is near 1, Vzz's sign and axis say little."]}, "run_times": {"this_property": ["Our DFT code, r²SCAN+U single point with electric field gradients (17 atoms, 140 k-points): 16 s on 16 vCPUs (Intel Xeon)."]}}